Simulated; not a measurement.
{"formula": "K2NaPuF8", "space_group": "I4/mmm", "property": "refractive index and optical absorption", "method": {"name": "r²SCAN by independent particles, moved to HSE06's gap, without excitons, local fields, phonons or spin–orbit coupling", "program": "dft", "known_error": "We have no test on magnets, and in our tests on 54 other crystals with direct gaps over 1.2 eV, it missed the refractive index measured below the gap by 3% on average."}, "notes": ["Spin–orbit coupling, which is left out, splits a partly filled f shell, and may change the gap and this spectrum markedly.", "The onsets share the error of HSE06's gap. We have no test on such magnets, and in our tests on four magnetic dioxides of actinides HSE06 missed the measured gap by 0.3 eV on average.", "Coordinates of k are in the reciprocal axes of the conventional cell.", "The remaining notes are on the crystal's structure and ground state.", "A partly filled 5f shell has several states in r²SCAN, and a calculation can end in one that is up to 0.1 eV per atom above the lowest, with another gap and another ranking of the magnetic orders.", "r²SCAN puts the filled 5f levels of plutonium too high and the empty ones too low, so the real gap may be much wider than r²SCAN's, as it was by 1.5 to 2 eV in our tests of three dioxides.", "With spin–orbit coupling a gap in r²SCAN is usually too narrow, so it needn't be nearer the real one than the gap without.", "r²SCAN can choose the wrong magnetic order, or give one to a crystal that really has none."], "caution": "Some of these results are doubtful; see the notes after them.", "values": {"refractive_index_at_long_wavelengths": 1.54, "electronic_permittivity": 2.38, "refractive_index_at_589_nm": 1.57, "refractive_index_at_589_nm_by_polarisation": {"across c": 1.56, "along c": 1.57}, "birefringence_at_long_wavelengths": 0.002, "birefringence_at_589_nm": 0.002, "abbe_number": 33, "onset_of_direct_absorption_at_1_per_μm_eV": 4.6, "onset_above_band_gap_eV": 0.93, "onset_of_direct_absorption_at_10_per_μm_eV": 4.72, "direct_absorption_at_589_nm_per_μm": 0, "efficiency_of_an_ideal_solar_cell_0.5_μm_thick_by_direct_absorption_percent": 0.2}, "structure": {"cell": {"a": 5.555, "c": 12.048}, "sites": [["K", "4d", 0, 0.5, 0.25], ["Na", "2a", 0, 0, 0], ["Pu", "2b", 0, 0, 0.5], ["F", "16m", 0.2274, 0.2274, 0.3964]], "relaxed_in": "r²SCAN", "starting_structure": "a calculated one, made by putting other elements into a structure from the Materials Project or the Crystallography Open Database and relaxing it with the learned potential PET-OMat"}, "ground_state": {"method": "r²SCAN", "program": "dft", "energy_above_hull_meV_per_atom": 16, "magnetic_order": "ferromagnetic", "kind_of_order_is_decided_in_this_method": false}, "notes_on_the_results": {"notes": ["Every transition is moved up by 2.04 eV, which makes the least direct gap 3.70 eV, as in HSE06. The band gap in HSE06 is 3.67 eV, and without a phonon or the flip of a spin nothing is absorbed between the two.", "The transition across r²SCAN's least direct gap, at the zone-boundary point k = (0.5, 0.5, 0), is forbidden or nearly so: its Kane energy 2|p|²/m is under 0.01 eV. The first transition at that point whose mean Kane energy is 1 eV or more lies 2.92 eV higher.", "Direct absorption that is under 1 per μm, but can still matter in a thick piece, begins at the least direct gap of 3.70 eV.", "The polarisations' onsets lie close together: their spread, from where one reaches 1 per μm to where all do, is 0.07 eV.", "Up to 11 eV, the mean ε₂, smoothed by 0.1 eV, has 8 peaks, of which the lowest in energy and the most prominent are 0.83 at 4.8 eV, 1.6 at 5.2 eV, 2.5 at 6.9 eV and 1.6 at 8.7 eV.", "The shift exceeds the gap that it corrects, so the strength of the absorption near the edge is uncertain. Where that absorption is strong, the index is uncertain too, even at long wavelengths. In a magnet one shift for all transitions is crude, and those within an ion's own shell, which colour many such crystals, are missing. With Pu, spin–orbit coupling could lower the edge by anything from almost nothing to about 1.2 eV, and no value from this spectrum is corrected for that. If p, d or f levels of Pu form a band edge, spin–orbit coupling mixes them, which can brighten a weak or forbidden transition, though not one that parity forbids. r²SCAN misplaces the f levels of Pu, so the transitions from or to them are unreliable.", "The remaining notes are on the crystal's structure and ground state.", "The ground state's moments on plutonium are the spins alone, without the orbital moments that spin–orbit coupling brings. The real moments on plutonium, and their order, may be quite different, or they may vanish.", "The magnetic order is undecided, since the lowest states are too close to rank with confidence.", "The gap depends on the order: in r²SCAN and on the same k-points, another state, with opposed spins and no net moment, has a gap that is 0.09 eV wider."]}, "run_times": {"this_property": ["HSE06 single point with band energies, 2 runs (12 atoms, 75 k-points, bands at 4 k-points, spin-polarised): 84 to 98 s each on 16 vCPUs (Intel Xeon).", "PBEsol+U single point, 2 runs (12 atoms, 16 k-points, spin-polarised): 5 to 9 s each on 4 vCPUs (Intel Xeon).", "PBEsol+U search for the lowest filling of the orbitals (12 atoms, 16 k-points, spin-polarised, light settings): 44 s on 4 vCPUs (Intel Xeon).", "r²SCAN single point with independent-particle optics, 2 runs (12 atoms, 256 k-points, spin-polarised): 43 s (1 k-point for the optics, 31 empty bands) and 4.9 min (51 empty bands, k·p interpolation between the k-points) on 4 vCPUs (Intel Xeon).", "Together these used 75 vCPU-minutes."]}}